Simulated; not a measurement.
{"formula": "LiCdPO4", "space_group": "Pna2_1", "property": "Raman spectrum", "method": {"name": "harmonic modes at Γ, from force constants, Born charges and Raman tensors by perturbation theory in r²SCAN, with Placzek's formula for a powder's areas at 532 nm and 300 K, off resonance", "program": "The DFT code, with our own scripts for the modes, their symmetries and their areas", "known_error": "In our tests on 40 insulators, half of 110 measured Raman lines were met within 1.4%, and nine in ten within 7%; the line of largest area was the one that is measured strongest in 8 of 10 crystals (whose spectra we took from memory), and no efficiency was set against a measured one."}, "notes": ["Strongest means of largest area. Widths aren't calculated, and a narrow line may stand taller.", "Only a few kinds of bond are examined in naming a mode's motion, so it may also stretch others.", "The remaining notes are on the crystal's structure and ground state.", "The gap in r²SCAN is typically 20 to 30% too narrow, by our tests."], "caution": "Some of these results are doubtful; see the notes after them.", "values": {"lines_allowed_by_symmetry": 81, "strongest_line_cm-1": 937, "strongest_line_percent_of_area": 20, "strongest_line_efficiency_1e-9_per_cm_per_sr": 30, "total_efficiency_1e-9_per_cm_per_sr": 150, "lines": [{"frequency_cm-1": 65, "symmetry": "A1", "area_percent_of_strongest": 3, "kinetic_energy_and_motion": "Cd 53%, O 27%"}, {"frequency_cm-1": 72, "symmetry": "A2", "area_percent_of_strongest": "<1", "kinetic_energy_and_motion": "O 37%, Cd 36%, P 21%; shifts PO₄ groups"}, {"frequency_cm-1": 77, "symmetry": "B2", "area_percent_of_strongest": 6, "kinetic_energy_and_motion": "Cd 83%"}, {"frequency_cm-1": 93, "symmetry": "A1", "area_percent_of_strongest": 19, "kinetic_energy_and_motion": "Cd 83%"}, {"frequency_cm-1": 94, "symmetry": "A2", "area_percent_of_strongest": 10, "kinetic_energy_and_motion": "Cd 83%"}, {"frequency_cm-1": 111, "symmetry": "B1", "area_percent_of_strongest": "<1", "kinetic_energy_and_motion": "Cd 53%, O 27%"}, {"frequency_cm-1": 115, "symmetry": "B2", "area_percent_of_strongest": "<1", "kinetic_energy_and_motion": "Cd 88%"}, {"frequency_cm-1": 118, "symmetry": "A2", "area_percent_of_strongest": "<1", "kinetic_energy_and_motion": "Cd 41%, O 28%, Li 28%"}, {"frequency_cm-1": 120, "symmetry": "B1", "area_percent_of_strongest": "<1", "kinetic_energy_and_motion": "Cd 69%, O 18%"}, {"frequency_cm-1": 121, "symmetry": "A1", "area_percent_of_strongest": 7, "kinetic_energy_and_motion": "Cd 41%, O 32%, Li 20%"}, {"frequency_cm-1": 123, "symmetry": "B1", "area_percent_of_strongest": 1, "kinetic_energy_and_motion": "Cd 57%, O 24%, P 16%"}, {"frequency_cm-1": 130, "symmetry": "A2", "area_percent_of_strongest": "<1", "kinetic_energy_and_motion": "Cd 36%, O 34%, Li 18%"}, {"frequency_cm-1": 139, "symmetry": "B2", "area_percent_of_strongest": 2, "kinetic_energy_and_motion": "O 97%; turns PO₄ groups"}, {"frequency_cm-1": 144, "symmetry": "B1", "area_percent_of_strongest": 2, "kinetic_energy_and_motion": "O 93%; turns PO₄ groups"}, {"frequency_cm-1": 147, "symmetry": "B2", "area_percent_of_strongest": 2, "kinetic_energy_and_motion": "Cd 39%, O 36%, P 20%; shifts PO₄ groups"}, {"frequency_cm-1": 158, "symmetry": "A1", "area_percent_of_strongest": 3, "kinetic_energy_and_motion": "O 36%, Li 29%, Cd 29%"}, {"frequency_cm-1": 160, "symmetry": "A2", "area_percent_of_strongest": "<1", "kinetic_energy_and_motion": "O 38%, Cd 31%, Li 22%"}, {"frequency_cm-1": 185, "symmetry": "A1", "area_percent_of_strongest": 12, "kinetic_energy_and_motion": "O 77%"}, {"frequency_cm-1": 186, "symmetry": "A2", "area_percent_of_strongest": "<1", "kinetic_energy_and_motion": "O 90%; turns PO₄ groups"}, {"frequency_cm-1": 186, "symmetry": "B2", "area_percent_of_strongest": 4, "kinetic_energy_and_motion": "O 70%, P 18%"}, {"frequency_cm-1": 202, "symmetry": "B1", "area_percent_of_strongest": 7, "kinetic_energy_and_motion": "O 72%"}, {"frequency_cm-1": 204, "symmetry": "A1", "area_percent_of_strongest": 14, "kinetic_energy_and_motion": "O 61%, Li 24%"}, {"frequency_cm-1": 209, "symmetry": "A2", "area_percent_of_strongest": "<1", "kinetic_energy_and_motion": "O 53%, P 18%, Li 16%; shifts PO₄ groups"}, {"frequency_cm-1": 215, "symmetry": "B1", "area_percent_of_strongest": 3, "kinetic_energy_and_motion": "O 48%, Cd 33%, P 18%; shifts PO₄ groups"}, {"frequency_cm-1": 215, "symmetry": "B2", "area_percent_of_strongest": "<1", "kinetic_energy_and_motion": "O 53%, P 23%; shifts PO₄ groups"}, {"frequency_cm-1": 226, "symmetry": "A1", "area_percent_of_strongest": 34, "kinetic_energy_and_motion": "O 66%"}, {"frequency_cm-1": 235, "symmetry": "B2", "area_percent_of_strongest": 3, "kinetic_energy_and_motion": "O 48%, Li 44%"}, {"frequency_cm-1": 241, "symmetry": "A1", "area_percent_of_strongest": 5, "kinetic_energy_and_motion": "O 42%, Li 32%, P 16%"}, {"frequency_cm-1": 244, "symmetry": "A2", "area_percent_of_strongest": "<1", "kinetic_energy_and_motion": "Li 58%, O 24%"}, {"frequency_cm-1": 248, "symmetry": "B1", "area_percent_of_strongest": 1, "kinetic_energy_and_motion": "O 49%, Li 35%"}, {"frequency_cm-1": 254, "symmetry": "A2", "area_percent_of_strongest": "<1", "kinetic_energy_and_motion": "O 34%, Li 27%, Cd 21%"}, {"frequency_cm-1": 254, "symmetry": "A1", "area_percent_of_strongest": 3, "kinetic_energy_and_motion": "Li 55%, O 37%"}, {"frequency_cm-1": 267, "symmetry": "B1", "area_percent_of_strongest": "<1", "kinetic_energy_and_motion": "Li 66%, O 31%"}, {"frequency_cm-1": 271, "symmetry": "A2", "area_percent_of_strongest": "<1", "kinetic_energy_and_motion": "O 77%; turns PO₄ groups"}, {"frequency_cm-1": 272, "symmetry": "B1", "area_percent_of_strongest": 2, "kinetic_energy_and_motion": "O 78%; turns PO₄ groups"}, {"frequency_cm-1": 291, "symmetry": "B2", "area_percent_of_strongest": 2, "kinetic_energy_and_motion": "Li 61%, O 21%"}, {"frequency_cm-1": 298, "symmetry": "B2", "area_percent_of_strongest": 5, "kinetic_energy_and_motion": "O 83%; stretches Cd–O"}, {"frequency_cm-1": 301, "symmetry": "A2", "area_percent_of_strongest": "<1", "kinetic_energy_and_motion": "O 73%, Li 16%; turns PO₄ groups"}, {"frequency_cm-1": 323, "symmetry": "A1", "area_percent_of_strongest": "<1", "kinetic_energy_and_motion": "O 83%; turns PO₄ groups"}, {"frequency_cm-1": 331, "symmetry": "B1", "area_percent_of_strongest": "<1", "kinetic_energy_and_motion": "Li 65%, O 32%"}, {"frequency_cm-1": 332, "symmetry": "B2", "area_percent_of_strongest": "<1", "kinetic_energy_and_motion": "Li 59%, O 37%"}, {"frequency_cm-1": 409, "symmetry": "B1", "area_percent_of_strongest": "<1", "kinetic_energy_and_motion": "O 98%; bends PO₄ groups"}, {"frequency_cm-1": 416, "symmetry": "A1", "area_percent_of_strongest": "<1", "kinetic_energy_and_motion": "Li 72%, O 27%"}, {"frequency_cm-1": 417, "symmetry": "A2", "area_percent_of_strongest": 3, "kinetic_energy_and_motion": "Li 66%, O 33%"}, {"frequency_cm-1": 424, "symmetry": "B2", "area_percent_of_strongest": 4, "kinetic_energy_and_motion": "O 97%; bends PO₄ groups"}, {"frequency_cm-1": 427, "symmetry": "A2", "area_percent_of_strongest": "<1", "kinetic_energy_and_motion": "O 86%; bends PO₄ groups"}, {"frequency_cm-1": 437, "symmetry": "A2", "area_percent_of_strongest": 22, "kinetic_energy_and_motion": "O 91%; bends PO₄ groups"}, {"frequency_cm-1": 438, "symmetry": "A1", "area_percent_of_strongest": "<1", "kinetic_energy_and_motion": "O 84%, Li 15%; bends PO₄ groups"}, {"frequency_cm-1": 440, "symmetry": "A1", "area_percent_of_strongest": "<1", "kinetic_energy_and_motion": "O 98%; bends PO₄ groups"}, {"frequency_cm-1": 455, "symmetry": "B2", "area_percent_of_strongest": "<1", "kinetic_energy_and_motion": "O 68%, Li 31%; bends PO₄ groups"}, {"frequency_cm-1": 457, "symmetry": "B1", "area_percent_of_strongest": "<1", "kinetic_energy_and_motion": "Li 82%, O 16%"}, {"frequency_cm-1": 479, "symmetry": "B1", "area_percent_of_strongest": "<1", "kinetic_energy_and_motion": "O 97%; bends PO₄ groups"}, {"frequency_cm-1": 482, "symmetry": "B2", "area_percent_of_strongest": "<1", "kinetic_energy_and_motion": "Li 52%, O 46%"}, {"frequency_cm-1": 542, "symmetry": "A1", "area_percent_of_strongest": "<1", "kinetic_energy_and_motion": "O 65%, P 25%; bends PO₄ groups"}, {"frequency_cm-1": 545, "symmetry": "A2", "area_percent_of_strongest": "<1", "kinetic_energy_and_motion": "O 65%, P 24%; bends PO₄ groups"}, {"frequency_cm-1": 558, "symmetry": "B1", "area_percent_of_strongest": "<1", "kinetic_energy_and_motion": "O 69%, P 25%; bends PO₄ groups"}, {"frequency_cm-1": 561, "symmetry": "A1", "area_percent_of_strongest": 8, "kinetic_energy_and_motion": "O 78%, P 22%; bends PO₄ groups"}, {"frequency_cm-1": 562, "symmetry": "B2", "area_percent_of_strongest": "<1", "kinetic_energy_and_motion": "O 78%, P 17%; bends PO₄ groups"}, {"frequency_cm-1": 572, "symmetry": "B2", "area_percent_of_strongest": 1, "kinetic_energy_and_motion": "O 79%, P 20%; bends PO₄ groups"}, {"frequency_cm-1": 573, "symmetry": "A2", "area_percent_of_strongest": "<1", "kinetic_energy_and_motion": "O 80%, P 19%; bends PO₄ groups"}, {"frequency_cm-1": 574, "symmetry": "B1", "area_percent_of_strongest": "<1", "kinetic_energy_and_motion": "O 79%, P 20%; bends PO₄ groups"}, {"frequency_cm-1": 611, "symmetry": "A1", "area_percent_of_strongest": 33, "kinetic_energy_and_motion": "O 76%, P 23%; bends PO₄ groups"}, {"frequency_cm-1": 617, "symmetry": "B2", "area_percent_of_strongest": "<1", "kinetic_energy_and_motion": "O 68%, P 22%; bends PO₄ groups"}, {"frequency_cm-1": 619, "symmetry": "B1", "area_percent_of_strongest": "<1", "kinetic_energy_and_motion": "O 68%, P 22%; bends PO₄ groups"}, {"frequency_cm-1": 620, "symmetry": "A2", "area_percent_of_strongest": "<1", "kinetic_energy_and_motion": "O 78%, P 22%; bends PO₄ groups"}, {"frequency_cm-1": 933, "symmetry": "B1", "area_percent_of_strongest": "<1", "kinetic_energy_and_motion": "O 99%; stretches P–O symmetrically"}, {"frequency_cm-1": 933, "symmetry": "B2", "area_percent_of_strongest": "<1", "kinetic_energy_and_motion": "O 98%; stretches P–O symmetrically"}, {"frequency_cm-1": 937, "symmetry": "A1", "area_percent_of_strongest": 100, "kinetic_energy_and_motion": "O 77%, P 23%; stretches P–O"}, {"frequency_cm-1": 938, "symmetry": "A2", "area_percent_of_strongest": "<1", "kinetic_energy_and_motion": "O 99%; stretches P–O symmetrically"}, {"frequency_cm-1": 939, "symmetry": "A1", "area_percent_of_strongest": 81, "kinetic_energy_and_motion": "O 80%, P 19%; stretches P–O"}, {"frequency_cm-1": 944, "symmetry": "B2", "area_percent_of_strongest": 2, "kinetic_energy_and_motion": "O 58%, P 42%; stretches P–O antisymmetrically"}, {"frequency_cm-1": 975, "symmetry": "A2", "area_percent_of_strongest": "<1", "kinetic_energy_and_motion": "O 58%, P 41%; stretches P–O antisymmetrically"}, {"frequency_cm-1": 982, "symmetry": "B1", "area_percent_of_strongest": 9, "kinetic_energy_and_motion": "O 57%, P 43%; stretches P–O antisymmetrically"}, {"frequency_cm-1": 985, "symmetry": "A1", "area_percent_of_strongest": 62, "kinetic_energy_and_motion": "O 58%, P 42%; stretches P–O antisymmetrically"}, {"frequency_cm-1": 998, "symmetry": "A2", "area_percent_of_strongest": 4, "kinetic_energy_and_motion": "O 57%, P 42%; stretches P–O antisymmetrically"}, {"frequency_cm-1": 1017, "symmetry": "B1", "area_percent_of_strongest": "<1", "kinetic_energy_and_motion": "O 58%, P 41%; stretches P–O antisymmetrically"}, {"frequency_cm-1": 1059, "symmetry": "B2", "area_percent_of_strongest": "<1", "kinetic_energy_and_motion": "O 57%, P 43%; stretches P–O antisymmetrically"}, {"frequency_cm-1": 1065, "symmetry": "A1", "area_percent_of_strongest": 19, "kinetic_energy_and_motion": "O 57%, P 43%; stretches P–O antisymmetrically"}, {"frequency_cm-1": 1076, "symmetry": "A2", "area_percent_of_strongest": 7, "kinetic_energy_and_motion": "O 57%, P 43%; stretches P–O antisymmetrically"}, {"frequency_cm-1": 1089, "symmetry": "B1", "area_percent_of_strongest": "<1", "kinetic_energy_and_motion": "O 55%, P 45%; stretches P–O antisymmetrically"}, {"frequency_cm-1": 1121, "symmetry": "B2", "area_percent_of_strongest": "<1", "kinetic_energy_and_motion": "O 56%, P 43%; stretches P–O antisymmetrically"}], "optical_modes_by_where_symmetry_allows_them": {"Raman": "21A2", "Raman and infrared": "20A1 + 20B1 + 20B2"}, "mean_electronic_permittivity": 2.89}, "structure": {"cell": {"a": 10.711, "b": 4.8, "c": 6.305}, "sites": [["Li", "4a", 0.0066, 0.0278, 0], ["Cd", "4a", 0.2166, 0.5489, 0.2638], ["P", "4a", 0.0874, 0.6082, 0.7682], ["O", "4a", 0.0462, 0.2706, 0.2658], ["O", "4a", 0.0917, 0.291, 0.7742], ["O", "4a", 0.1541, 0.7445, 0.9621], ["O", "4a", 0.1542, 0.7349, 0.5707]], "relaxed_in": "r²SCAN", "starting_structure": "a measured one from the Crystallography Open Database"}, "ground_state": {"method": "r²SCAN", "program": "dft", "energy_above_hull_meV_per_atom": 0, "magnetic_order": "none"}, "notes_on_the_results": {"notes": ["The line at 939 cm⁻¹ is 81% as strong as the strongest, so a small error could make them change places.", "In the vibration at 937 cm⁻¹, with the largest move of an atom taken as 0.1 Å, the first-order changes of length include −0.03 to +0.14 Å for P–O (1.52 to 1.56 Å long, and changing most at 1.56), −0.02 to +0.02 Å for Li–O (2.08 to 2.13 Å long, and changing most at 2.11) and −0.07 to 0.00 Å for Cd–O (2.22 to 2.38 Å long, and changing most at 2.22).", "For the three strongest lines, the sites with at least 15% of the kinetic energy are: O3 (61%) and P (23%) in the A1 line at 937 cm⁻¹; O4 (60%) and P (19%) in the A1 line at 939 cm⁻¹; P (42%) and O1 (41%) in the A1 line at 985 cm⁻¹. An element's sites are numbered in the structure's order.", "Polar modes are given at their transverse frequencies, with only the Raman area that is scattered within about 15 cm⁻¹ of those. Their longitudinal and oblique waves scatter at other frequencies, up to 1156 cm⁻¹, and are left out of the lines, the total and the shares.", "A separate calculation of its harmonic spectrum, by frozen waves, found no imaginary mode at its own wavevectors."]}, "run_times": {"this_property": ["r²SCAN DFPT Γ-point phonons, permittivity and Born charges with their ground state (28 atoms, 36 k-points, further k-points of its own for the field's response): 90 s on 16 vCPUs (AMD EPYC).", "r²SCAN DFPT Raman tensors and χ⁽²⁾ with their ground state (28 atoms, 24 k-points, 60-point k-mesh for the density and further k-points of its own for the field's response): 3.4 min on 16 vCPUs (Intel Xeon).", "Together these used 79 vCPU-minutes."]}}